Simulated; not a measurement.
{"formula": "Pt4InP", "space_group": "P4/mmm", "property": "relaxed structure and formation energy", "method": {"name": "r²SCAN", "program": "our DFT code", "known_error": "On alloys and other crystals with few anions or none in our tests, it missed measured formation enthalpies by 0.05 eV per atom and volumes by 1.5% on average. Its competing phases and elements may have used any of our builds. Put on one zero, their energies agreed within 0.13 meV per atom in nine of ten, but about one magnetic run in fifty ended in another state."}, "notes": ["A learned potential took the relaxation's first steps, and DFT finished it. No distortion of lower symmetry was looked for, except any that an order of spins or orbitals brings, so the crystal may be unstable against one.", "The values with spin–orbit coupling rest on a further run, with no atom moved. All the others leave it out. In our tests on six compounds, our DFT code and VASP differed by 0.01 eV per atom on average in the coupling's effect on the formation energy.", "The hull is built from a list of measured and predicted phases of these elements, in the same method. Most of those were relaxed by a learned potential and then loosely by DFT, which in a few left the potential's cell as it was.", "In our tests the cohesive energies of 22 transition metals missed by 0.4 eV per atom on average, and a compound carries its elements' errors in proportion.", "The states at the Fermi level are averaged over about 0.1 eV.", "Our list of phases has no other structure of this formula, so none was compared."], "values": {"formation_energy_eV_per_atom": -0.453, "energy_above_hull_meV_per_atom": 92, "cohesive_energy_eV_per_atom": 5.2, "band_gap_eV": 0.0, "states_at_fermi_level_per_eV_per_atom": 0.28, "unenhanced_sommerfeld_coefficient_mJ_per_K2_per_mol_of_atoms": 0.67, "density_g_per_cm3": 14.71, "volume_Å3_per_atom": 17.43, "magnetic_order": "none", "formation_energy_with_spin_orbit_eV_per_atom": -0.411, "band_gap_with_spin_orbit_eV": 0.0, "states_at_fermi_level_with_spin_orbit_per_eV_per_atom": 0.3, "dimensions_of_bonding": 3, "is_polar": false, "nearest_neighbours_Å": {"Pt–P": 2.43, "Pt–In": 2.79}, "neighbours": {"Pt": "2 P at 2.43 Å (107° apart), 5 Pt (4 at 2.75 and 1 at 2.90 Å) and 2 In at 2.79 Å", "In": "8 Pt at 2.79 Å", "P": "8 Pt at 2.43 Å [PPt₈ cube]"}, "shortest_distances_of_other_pairs_Å": {"In–In": 3.89}, "lowest_mixture_of_other_formulas": [{"formula": "Pt5InP", "space_group": "P4/mmm", "share_of_atoms": 0.778, "formation_energy_eV_per_atom": -0.511, "structure_is_from": "the Materials Project"}, {"formula": "Pt3In2", "space_group": "P6_3/mmc", "share_of_atoms": 0.139, "formation_energy_eV_per_atom": -0.583, "structure_is_from": "the Materials Project"}, {"formula": "PtP2", "space_group": "Pa-3", "share_of_atoms": 0.083, "formation_energy_eV_per_atom": -0.794, "structure_is_from": "the Materials Project"}], "energy_above_that_mixture_meV_per_atom": 92}, "structure": {"cell": {"a": 3.888, "c": 6.918}, "sites": [["Pt", "4i", 0, 0.5, 0.2903], ["In", "1a", 0, 0, 0], ["P", "1d", 0.5, 0.5, 0.5]], "relaxed_in": "r²SCAN", "before_relaxation": {"source": "a calculated one from the Alexandria database", "space_group": "P4/mmm", "cell": {"a": 3.923, "c": 6.961}, "sites": [["Pt", "4i", 0, 0.5, 0.2903], ["In", "1a", 0, 0, 0], ["P", "1d", 0.5, 0.5, 0.5]]}}, "notes_on_the_results": {"notes": ["The formation energy is relative to fcc Pt, tetragonal In and black P (measured enthalpies usually start from red P or else from white P, which lies higher).", "No lower state came from starting with parallel spins."]}, "run_times": {"relaxation_and_ground_state": ["The learned potential PET-MAD, first guess at the structure, which DFT may not use (6 atoms): 15 s on 4 vCPUs (AMD EPYC).", "Our DFT code, r²SCAN single point, 5 runs (6 atoms): from 8 s (96 k-points, spin-polarised) to 15 s (810 k-points) on 4 vCPUs (Intel Xeon), summing to 56 s.", "Our DFT code, r²SCAN relaxation (6 atoms, 384 k-points, 5 steps): 13 s on 4 vCPUs (Intel Xeon).", "Our DFT code, r²SCAN relaxation (6 atoms, 810 k-points, 6 steps): 11 s on 16 vCPUs (Intel Xeon).", "Our DFT code, r²SCAN single point with band energies (6 atoms, 392 k-points, bands at 205 k-points): 20 s on 4 vCPUs (Intel Xeon).", "Our DFT code, r²SCAN single point with density of states (6 atoms, 216 k-points, 1,728-point k-mesh for the density of states): 20 s on 4 vCPUs (Intel Xeon).", "Our DFT code, r²SCAN+SOC single point with density of states (6 atoms, 216 k-points, 1,728-point k-mesh for the density of states): 20 s on 16 vCPUs (Intel Xeon).", "Together these used 17 vCPU-minutes."]}}